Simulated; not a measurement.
{"formula": "CaCO3", "space_group": "Pnma", "property": "refractive index and optical absorption", "method": {"name": "r²SCAN by independent particles, moved to HSE06's gap, without excitons, local fields, phonons or spin–orbit coupling", "program": "dft", "known_error": "In our tests on 54 crystals with direct gaps over 1.2 eV, it missed the refractive index measured below the gap by 3% on average, while Abbe numbers were about a quarter too high, and absorption near the edge was often only half the measured."}, "notes": ["Local fields, which are strong in a molecule or a molecular ion, would lower the index most along its bonds, and can halve the birefringence, though they hardly changed a carbonate's.", "The onsets share the error of HSE06's gap. In our tests on 19 crystals other than halides to which it gave over 6 eV, HSE06 missed the measured gap, mostly an edge of absorption, by 0.65 eV on average, and was usually too narrow.", "The remaining notes are on the crystal's structure and ground state.", "The gap in r²SCAN is typically 20 to 30% too narrow, by our tests."], "structure": {"cell": {"a": 5.694, "b": 4.956, "c": 7.945}, "sites": [["Ca", "4c", 0.2404, 0.25, 0.0848], ["C", "4c", 0.0866, 0.25, 0.7377], ["O", "4c", 0.0972, 0.25, 0.5769], ["O", "8d", 0.0884, 0.0258, 0.8195]], "relaxed_in": "r²SCAN", "starting_structure": "a measured one from the Crystallography Open Database"}, "values": {"refractive_index_at_long_wavelengths": 1.67, "electronic_permittivity": 2.77, "refractive_index_at_589_nm": 1.68, "refractive_index_at_589_nm_by_polarisation": {"along a": 1.56, "along b": 1.74, "along c": 1.74}, "birefringence_at_long_wavelengths": 0.175, "birefringence_at_589_nm": 0.183, "abbe_number": 67, "onset_of_direct_absorption_at_1_per_μm_eV": 6.97, "onset_above_band_gap_eV": 0.76, "onset_of_direct_absorption_at_10_per_μm_eV": 8.32, "direct_absorption_at_589_nm_per_μm": 0, "efficiency_of_an_ideal_solar_cell_0.5_μm_thick_by_direct_absorption_percent": 0.0}, "measured": ["Measured on CaCO3 (R-3c): electronic permittivity 2.17 (along c, infrared reflectance).", "Measured on CaCO3 (R-3c): electronic permittivity 2.63 (in the basal plane, infrared reflectance).", "Measured on CaCO3 (calcite, R-3c): electronic permittivity 2.683 (in the basal plane, extrapolated from visible refractive index, refractive index dispersion).", "Measured: refractive index 1.63 (aragonite, at 589 nm, mean of principal indices).", "Measured: refractive index 1.63 (aragonite, at 589 nm, single value).", "Measured: refractive index 1.63 (aragonite, at 589 nm, average over directions).", "Measured: refractive index 1.62 (aragonite type, average over the principal directions).", "Measured: refractive index 1.632 (aragonite, at 589 nm, mean refractive index over directions).", "Measured: size of the birefringence 0.155 (aragonite, at 589 nm).", "Measured: size of the birefringence 0.15 (aragonite, single crystal, at 589 nm)."], "ground_state": {"method": "r²SCAN", "program": "dft", "energy_above_hull_meV_per_atom": 0, "magnetic_order": "none"}, "notes_on_the_results": {"notes": ["Every transition is moved up by 1.32 eV, which makes the least direct gap 6.23 eV, as in HSE06. That is also its band gap, to within 0.02 eV.", "The transition across r²SCAN's least direct gap, at Γ, is forbidden or nearly so: its Kane energy 2|p|²/m is under 0.01 eV. The first transition at that point whose mean Kane energy is 1 eV or more lies 1.83 eV higher.", "Direct absorption that is under 1 per μm, but can still matter in a thick piece, begins at the least direct gap of 6.23 eV.", "Some polarisation reaches 1 per μm at 6.57 eV, and at 8.06 eV all of them do, a spread of 1.49 eV. By axis, it is first reached at 8.06 eV along a, 6.57 eV along b and 7.05 eV along c.", "Up to 13 eV, the mean ε₂, smoothed, has peaks of 0.22 at 7.5 eV and 5.9 at 9.2 eV."]}, "run_times": {"this_property": ["HSE06 single point with band energies (20 atoms, 24 k-points, bands at 3 k-points): 30 s on 16 vCPUs (AMD EPYC).", "r²SCAN single point with independent-particle optics, 2 runs (20 atoms, 72 k-points): 17 s (1 k-point for the optics, 55 empty bands) and 5.2 min (73 empty bands) on 4 vCPUs (AMD EPYC).", "Together these used 30 vCPU-minutes."]}}